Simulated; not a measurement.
{"formula": "Zn2SeS", "space_group": "R3m", "property": "surface energy and band edges", "of": {"face": "(0 1 -1 8)", "terminations": ["Zn2SeS, with Zn2SeS at 1.96 Å beneath it as cut", "Zn2SeS, with Zn2SeS at 1.96 Å beneath it as cut"]}, "method": {"name": "r²SCAN on a slab, with HSE06 for the band edges that are marked so", "program": "dft", "known_error": "In our tests on ten faces, ionisation energies were on average 0.4 eV off in HSE06 and 0.8 in r²SCAN, and up to 1.1 and 1.7 too low (MgO), and seven faces' affinities 0.3 and 0.4 eV off on average, and up to 0.9 and 1.2; the surface energy is untested."}, "notes": ["The cut breaks 4.6 Zn–S (2.33 to 2.37 Å) and 4.6 Zn–Se (2.42 to 2.45 Å) bonds per nm², for the two new faces together.", "The slab's two sides end in the same planes, but their atoms may lie differently, so its energy and stress are their means, and any pair of numbers has one for each.", "The slab is bare and stoichiometric. A learned potential (PET-OMat) chose its cut and starting positions, from which r²SCAN relaxed it, with its middle held. A reconstruction may have been missed.", "The remaining notes are on the crystal's structure and ground state.", "The gap in r²SCAN is typically 20 to 30% too narrow, by our tests."], "values": {"mean_surface_energy_J_per_m2": 0.46, "ionisation_energy_eV": [5.96, 5.96], "electron_affinity_eV": [3.92, 3.93], "ionisation_energy_hse06_eV": [6.32, 6.33], "electron_affinity_hse06_eV": [3.7, 3.71], "mean_tensile_surface_stress_averaged_over_directions_N_per_m": 0.3, "outer_atoms_move_out_from_slab_middle_A": [{"Zn": {"least": -0.53, "greatest": -0.4}, "Se": 0.23, "S": 0.03}, {"Zn": -0.46, "Se": 0.23, "S": 0.03}]}, "structure": {"cell": {"a": 3.908, "c": 19.163}, "sites": [["Zn", "3a", 0, 0, 0], ["Zn", "3a", 0, 0, 0.4926], ["Se", "3a", 0, 0, 0.6207], ["S", "3a", 0, 0, 0.1216]], "relaxed_in": "r²SCAN", "starting_structure": "a calculated one from the Materials Project", "slab": {"atoms": 40, "thickness_A": 19.6, "surface_cell": {"a": 3.91, "b": 11.06, "gamma": 90.0}}}, "ground_state": {"method": "r²SCAN", "program": "dft", "energy_above_hull_meV_per_atom": 13, "magnetic_order": "none"}, "run_times": {"this_property": ["The learned potential PET-OMat, first guess at the structure, which DFT may not use (4 atoms): 6 s on 4 vCPUs (Intel Xeon).", "The learned potential PET-OMat, screening and relaxations of candidate slabs, 4 runs (at most 128 atoms): from 19 s (1 face) to 3.1 min (12 faces) on 16 vCPUs, summing to 7.1 min.", "r²SCAN relaxation in a fixed cell, 4 runs (cell with vacuum): from 19 s (28 atoms, 9 k-points, 3 steps) to 48 s (40 atoms, 10 k-points, 5 steps) on 16 vCPUs (AMD EPYC), summing to 2.3 min.", "r²SCAN single point, 10 runs: from 9 s (4 atoms, 117 k-points) to 1.7 min (4 atoms, 2,730 k-points) on 4 vCPUs (AMD EPYC), summing to 6.9 min.", "r²SCAN single point, 9 runs (cell with vacuum): from 21 s (40 atoms, 9 k-points) to 3.4 min (40 atoms, 70 k-points) on 16 vCPUs (AMD EPYC), summing to 12 min.", "r²SCAN single point with band energies, 2 runs (40 atoms, cell with vacuum): 48 s (9 k-points, bands at 20 k-points) and 58 s (12 k-points, bands at 21 k-points) on 16 vCPUs (AMD EPYC).", "r²SCAN single point with band energies (4 atoms, 108 k-points, bands at 1 k-point): 5 s on 4 vCPUs (AMD EPYC).", "HSE06 single point (4 atoms, 108 k-points): 9 s on 16 vCPUs (AMD EPYC).", "HSE06 single point, 2 runs (28 atoms, cell with vacuum): 5.5 min (4 k-points) and 6.4 min (8 k-points) on 16 vCPUs (AMD EPYC).", "Together these used 9.7 vCPU-hours.", "These runs were for 5 cuts of its faces together."]}}